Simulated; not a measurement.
{"property": "XPS core-level shifts at a defect", "host": "α-quartz SiO₂", "formula": "SiO2", "space_group": "P3_221", "defect": "S on a site of O next to a vacancy of Si", "symbol": "S_O–v_Si(0)", "charge": 0, "series": ["Core-level shifts of S in α-quartz SiO₂", "Core-level shifts of the host's atoms around a guest on a site of O next to a vacancy of Si in α-quartz SiO₂"], "method": "Every value is calculated by DFT, and not measured, in the plane-wave PAW program VASP 6.6.1. The cell has 144 sites, on a lattice from r²SCAN in our DFT code, with one mean-value k-point, a cutoff of 410 eV and the PAW files O, S_GW and Si_GW. The start is the lowest state of this charge in an earlier search of many sites, shapes and spins, in r²SCAN and HSE06. Its relaxation is in the meta-GGA r²SCAN, as a closed shell. That state's bonds, charges and core levels are used to choose at most three atoms, within 5.5 Å of the defect. On that structure, r²SCAN, the screened hybrid HSE06 and the GGA PBEsol give each one's binding energy as the difference of two total energies (ΔSCF), without and with a whole core hole. Its electron leaves the cell, the valence electrons relax, and the atoms and the other core electrons are held. The hole has no spin, and there is no spin–orbit coupling. Such an energy holds a constant of the PAW file, so only its shift is given, from a reference in the same supercell. Our own code aligns each cell with the perfect one by its far atoms' core levels, and takes out the potential of a charged defect's images, as Kumagai and Oba's point charges (Phys. Rev. B 89, 195205) in the crystal's calculated static permittivity. Bader charges are from critic2, with the smooth valence density summed in the whole density's basins, so they can differ from all-electron ones. The warm-ups start from neutral atoms' density, which in a charged cell draws a harmless warning from VASP's mixer (BRMIX).", "definitions": "A positive shift is to a higher binding energy. It's that between two peaks of one sample, with one Fermi level, in the limit of few defects. A defect that moves the Fermi level also moves all the peaks together, which isn't counted. A charged defect's own potential is counted, with no screening by free carriers or by a nearby defect of the other sign. The initial-state part is from the Kohn–Sham core level in the ground state, and the screening part is the rest, which is negative where the electrons screen the hole better than at the reference. The final state is the one that an SCF with a closed shell reached, and there are no satellites, widths or intensities. Few atoms lie beside a dilute defect, so a shift doesn't show that its peak could be seen. A small v is a vacancy.", "lab_check": "This method missed its lab check, whose mark was a mean miss of 25%. On 36 shifts of a host's atom with one or two known bonds changed, r²SCAN's mean miss was 0.63 eV, or 56% of the measured shifts' mean size (59% in HSE06 and 52% in PBEsol). Of the 34 that were measured at 0.3 eV or more, it gave 33 the right sign and 1 almost no shift, but it gave the smaller shift of Si–H in silicon the wrong sign. All are lines of O, C, Si, Ge or As, so no metal's line was checked, and none was measured at a lone defect in a bulk crystal. They are of the same bond at a surface, at an interface or in a film, where its strain, screening and charge differ. Our shift was too large in 13 of the 14 where our defect was charged (mostly O–H), and too small in 15 of the 22 where it was neutral. On 6 shifts between two forms of a guest, mostly in heavily doped or implanted samples, r²SCAN's mean miss was 2.55 eV (89%), with every sign right. Most of that miss is from two shifts in SiO₂ between forms of opposite charge, which it made about 2.5 times too large.", "known_error": "In our tests in r²SCAN, a cell about twice as large moved 35 shifts at 16 charged defects by a mean 0.02 eV (1.5% of their mean size) and at most 0.08, and 12 shifts at 6 neutral ones by a mean 0.04 eV (6%) and at most 0.15, at a deep defect in silicon. A cutoff of 600 eV with harder PAW files for the light elements moved 20 shifts by a mean 0.01 eV (0.7%). Like atoms' core levels in the perfect cells differ by up to 0.04 eV, and mostly by under 0.01, so a shift of under 0.1 eV means little. Searching 61 defects again, with three times the random moves, found a lower state at 7 of their 183 stable charges (4%).", "notes": ["In our tests on a few gas molecules, the frozen core of this PAW file for S made S 2p shifts about 6% larger than all-electron ΔSCF's in PySCF."], "lines": [{"line": "S 2p", "atom": "S1", "which": "the defect's own S", "neighbours_in_r²SCAN": "2 O at 1.62 Å and 1 Si at 2.47 Å", "Bader_charge_in_r²SCAN_e": 1.21, "against": "the line of S_O(0) in the same crystal", "shift_eV": {"r²SCAN": 4.3, "HSE06": 4.46, "PBEsol": 4.07}, "agreement_between_methods": "The three methods agree on the sign. They span 0.39 eV, or 9% of their mean size.", "parts_in_r²SCAN_eV": {"initial_state": 4.3, "screening": 0.0}, "alignment_and_images_included_in_r²SCAN_eV": -0.09, "reference_sites_in_r²SCAN": [{"neighbours": "2 Si at 2.07 to 2.08 Å", "Bader_charge_e": -1.39}]}, {"line": "O 1s", "atom": "O4", "which": "the O whose bonds the defect changes most, or one of several such, which is on or near a site of its own, 1.5 Å from the nearest part of the defect", "neighbours_in_r²SCAN": "1 S at 1.62 Å and 1 Si at 1.69 Å", "Bader_charge_in_r²SCAN_e": -1.37, "against": "the line of O in the perfect crystal", "shift_eV": {"r²SCAN": 0.91, "HSE06": 0.95, "PBEsol": 0.87}, "agreement_between_methods": "The three methods agree on the sign. They span 0.08 eV, or 9% of their mean size.", "parts_in_r²SCAN_eV": {"initial_state": 1.64, "screening": -0.73}, "alignment_and_images_included_in_r²SCAN_eV": -0.02, "reference_sites_in_r²SCAN": [{"neighbours": "2 Si at 1.61 to 1.62 Å", "Bader_charge_e": -1.62}]}, {"line": "O 1s", "atom": "O5", "which": "of the O at and around the defect, the one with the largest negative initial-state shift, which is on or near a site of its own, 1.7 Å from the nearest part of the defect", "neighbours_in_r²SCAN": "2 Si at 1.63 to 1.78 Å", "Bader_charge_in_r²SCAN_e": -1.59, "against": "the line of O in the perfect crystal", "shift_eV": {"r²SCAN": -1.32, "HSE06": -1.29, "PBEsol": -1.25}, "agreement_between_methods": "The three methods agree on the sign. They span 0.07 eV, or 5% of their mean size.", "parts_in_r²SCAN_eV": {"initial_state": -0.81, "screening": -0.51}, "alignment_and_images_included_in_r²SCAN_eV": -0.02, "reference_sites_in_r²SCAN": [{"neighbours": "2 Si at 1.61 to 1.62 Å", "Bader_charge_e": -1.62}]}], "structure_in_r²SCAN": {"shape": "One S lies between the sites, with 2 O at 1.62 Å and 1 Si at 2.47 Å. A 4-fold site of Si is empty, 1.36 Å from the S. A 2-fold site of O is empty, 1.26 Å from the S. The two empty sites are 1.62 Å apart. Of the host's other atoms, these have drawn together: O–Si from 3.53 to 1.78 Å.", "largest_force_eV_per_Å": 0.03, "triplet_above_the_closed_shell_at_this_structure_and_k_point_eV": 3.75, "nearest_and_most_shifted_atoms": {"columns": "atom, x, y and z (Å from the defect's middle), Bader charge (e), and initial-state shift (eV; O 1s, S 2p and Si 2p) from its own site in the perfect crystal, or for one of the defect's own atoms from its reference", "rows": ["S1 0.268 -0.631 0.033 +1.21 +4.30", "Si2 -1.758 0.693 0.548 +3.13 +0.61", "O3 1.320 0.510 0.480 -1.38 +1.51", "O4 0.404 -0.630 -1.583 -1.37 +1.64", "O5 -0.925 1.699 -0.669 -1.59 -0.81", "O6 -2.219 -0.707 1.563 -1.60 -0.68", "O7 -1.636 1.662 1.837 -1.61 -0.39", "O8 -3.173 0.812 -0.217 -1.62 -0.45", "Si9 -1.208 2.428 -2.094 +3.22 -0.12", "Si10 1.423 -1.695 -2.416 +3.22 +0.63", "Si11 2.716 0.220 1.371 +3.23 +0.42", "O12 2.372 -2.297 -1.268 -1.61 +0.32", "O13 -0.628 -3.493 0.085 -1.62 +0.21", "O14 2.526 -1.176 2.131 -1.61 +0.18", "O15 0.564 -2.891 2.426 -1.62 +0.11", "O16 0.511 -0.657 3.733 -1.62 +0.02"]}, "references": {"S_O(0)": "One S lies 0.62 Å from a 2-fold site of O, with 2 Si at 2.07 to 2.08 Å."}, "primitive_cell_Å": ["4.9192 0.0000 0.0000", "-2.4596 4.2602 0.0000", "0.0000 0.0000 5.4160"], "supercell_matrix": [[-2, 1, 0], [-2, -3, 0], [2, 1, 2]], "nearest_image_Å": 13}, "run_times": ["r²SCAN relaxation in VASP, with core levels and a triplet's single point, 2 runs (143 to 144 atoms): 1,384 to 1,489 s each on 16 vCPUs (AMD EPYC).", "r²SCAN relaxation of the perfect cell in VASP, with core levels and Bader charges (144 atoms): 271 s on 16 vCPUs (Intel Xeon).", "r²SCAN single point in VASP, and its Bader charges in critic2, 3 runs (143 to 144 atoms): 183 to 191 s each on 16 vCPUs (AMD EPYC).", "r²SCAN single points without a core hole and with each, in VASP, from a semilocal warm-up, 3 runs (143 to 144 atoms): 248 to 837 s each on 16 vCPUs (AMD EPYC).", "HSE06 single point without a core hole, in VASP, from a semilocal warm-up, 3 runs (143 to 144 atoms): 608 to 774 s each on 16 vCPUs (AMD EPYC).", "HSE06 single point with a core hole, in VASP, from a semilocal warm-up, 5 runs (143 to 144 atoms): 463 to 1,044 s each on 16 vCPUs (AMD EPYC, Intel Xeon).", "PBEsol single points without a core hole and with each, in VASP, from a semilocal warm-up, 3 runs (143 to 144 atoms): 157 to 237 s each on 16 vCPUs (AMD EPYC).", "PBEsol single point without a core hole, in VASP, from a semilocal warm-up (144 atoms): 74 s on 16 vCPUs (Intel Xeon)."]}